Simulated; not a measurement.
{"formula": "ScTiFeCo", "space_group": "F-43m", "property": "magnetic moments under pressure", "method": {"name": "r²SCAN, from cells of slightly less and more volume with the shape and atoms relaxed, at 0 K", "program": "dft", "known_error": "In our tests of r²SCAN on three strongly magnetic metals, the net moment's fall with pressure was within 12% of the measured one in two of them, but three times too small in YFe₂, and in 29 crystals whose d ln m/d ln V was 1 or more, another meta-GGA found no magnetic order in half, and typically differed by a factor of two in the rest."}, "notes": ["The remaining notes are on the crystal's structure and ground state.", "r²SCAN puts the magnetic metals Cr, Fe and Co too low in energy beside many of their compounds, so one that has been made can seem unstable, most of all where that element is among its competing phases.", "r²SCAN can give a metal moments that are too large, or that the real one lacks, and can choose the wrong order."], "caution": "The crystal's structure or ground state is in some doubt; see the notes after the results.", "values": {"log_moment_slope_with_log_volume": 3.79, "hydrostatic_bulk_modulus_GPa": 125}, "structure": {"cell": {"a": 6.08}, "sites": [["Sc", "4a", 0, 0, 0], ["Ti", "4b", 0.5, 0.5, 0.5], ["Fe", "4c", 0.25, 0.25, 0.25], ["Co", "4d", 0.75, 0.75, 0.75]], "relaxed_in": "r²SCAN", "starting_structure": "a calculated one from the Alexandria database"}, "ground_state": {"method": "r²SCAN", "program": "dft", "energy_above_hull_meV_per_atom": 115, "magnetic_order": "antiferromagnetic"}, "notes_on_the_results": {"notes": ["With 2% less and more volume (steps of 0.02 in ln V), and the shape and atoms relaxed, in the same magnetic order, the pressure changes by +2.62 and −2.36 GPa, which is a bulk modulus of 125 GPa.", "The integral of the spin density's size, which is 0.72 μB per atom, changes by −7.57% when squeezed and by +7.60% when stretched, so d ln m/d ln V is 3.79.", "The remaining notes are on the crystal's structure and ground state.", "In its magnetic order, a distortion strains the crystal by up to 1.0%, which is averaged out in the structure that is given."]}, "run_times": {"this_property": ["r²SCAN relaxation in a fixed cell, 5 runs (8 atoms, 768 k-points, spin-polarised, 1 step): 15 to 39 s each on 16 vCPUs, summing to 2.2 min."]}}